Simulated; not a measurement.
{"property": "how strain changes a hop's barrier", "host": "wurtzite GaN", "formula": "GaN", "defect": "an interstitial Cr", "symbol": "Cr_i", "method": "Plane-wave PAW DFT, in a supercell of 156 sites with one k-point away from Γ, Gaussian smearing of 0.01 eV and no symmetry, at 0 K and without vibrations, dispersion or spin–orbit coupling. The starts are the lowest form and the highest saddle of the lowest path for long-range travel that a search with elastic bands had found in r²SCAN, without strain and with an older build. r²SCAN relaxed the atoms to 0.005 eV/Å without strain, and to 0.01 at each strain of the series. The saddle, to twice those forces, came from a minimum-mode search that tested its curvature and order once but not its ends, and was mostly followed by relaxations across that mode and our own Newton steps along it. HSE06 and PBEsol each moved the atoms again, without strain. Each method has its own lattice and elastic constants, and its cutoff's middle is 570 eV in r²SCAN, 510 eV in HSE06 and 510 eV in PBEsol. Each relaxed cell was searched for lower electronic states, with an open shell's net spin held. A strained one starts from the unstrained structure and magnetic order, so another form may come lower under strain. Dipoles come from the stress less the perfect supercell's, averaged over the defect's own symmetry. Charged formation energies have Kumagai and Oba's correction, with r²SCAN's static permittivity and its slope in the strain. Their dipoles take the band edge's own slope, in place of the program's estimated offset. A barrier is a plain difference of energies.", "known_error": "This kind missed its check against measurements. The main methods missed five measured migration volumes, all small, by 93% of their mean size on average. Only one was in a host with a gap, germanium, where r²SCAN has the right sign but over twice the size. No saddle's anisotropy was checked. A migration volume can depend on the supercell's size, mostly in oxides and Ge. In r²SCAN a larger supercell changed 13 of 77 migration volumes by over 10% and 0.5 Å³, with a median of 19% among those. Ten of them were among the 32 in oxides, and two among the five in Ge.", "definitions": "Strain and stress are positive in tension. The conventional cell's a lies along x and its b in the plane of x and y, and tensors are listed as xx, yy, zz, yz, xz and xy. The elastic dipole is minus the formation energy's slope in the strain, with the atoms' chemical potentials fixed. The relaxation volume is that energy's slope in the pressure, where 1 Å³ is 6.24 meV/GPa. It's the crystal's change of volume at a fixed number of sites. An atom's listed neighbours are only its nearest, and may leave out bonds that are over about a tenth longer. A charged defect's values depend on where its electrons go, and have the Fermi level tied to the valence band's top unless they name the conduction band. Where a strain splits either edge, dipoles and slopes take its mean. The barrier is the saddle's energy over the lowest form's, which needn't lie beside it, and leaves out the defect's formation. The migration dipole is the saddle's less the mean over the lowest form's orientations, and a positive migration volume means that pressure raises the barrier. Under biaxial strain the crystal is a film on the named plane with a free face, and under uniaxial stress a bar along the named direction with free sides, both by linear elasticity. Slopes are for the printed orientation under each equivalent plane or direction. The series takes at each sign the one that lowers the energy most, as if the defect could turn, and does so for the form and the saddle separately, so it gives the easiest copy of this hop, which needn't be enough for long-range travel. The barrier's slopes hold only while a strain splits the lowest form's orientations by less than kT.", "notes": ["This charge needn't be the stable one at a given Fermi level.", "Without strain, one such path runs only within one plane, or any equivalent one, and the search found none as low that spreads further.", "All the methods share a supercell and k-point that needn't have the host's symmetry. Where an unpaired electron has nearly equal orbitals to choose from, that can pick one or turn the dipole.", "At some strains the program doubted the state or energy of the saddle (changed_orbitals)."], "host_crystal": {"space_group": "P6_3mc", "a_b_c_Å": {"r²SCAN": [3.184, 3.184, 5.184], "HSE06": [3.185, 3.185, 5.178], "PBEsol": [3.183, 3.183, 5.185]}, "volume_per_atom_Å3": {"r²SCAN": 11.38, "HSE06": 11.37, "PBEsol": 11.37}, "bulk_modulus_GPa": {"r²SCAN": 196, "HSE06": 199, "PBEsol": 189}, "elastic_constants_in_r²SCAN_GPa": {"C11": 362, "C12": 133, "C13": 94, "C33": 400, "C44": 98, "C66": 115}, "band_gap_eV": {"r²SCAN": 2.37, "HSE06": 3.22, "PBEsol": 1.89}, "gap_under_pressure_meV_per_GPa": {"r²SCAN": 35.7, "HSE06": 38.6, "PBEsol": 34.9}}, "lowest_form": {"charge": 3, "net_spin_μB": 3, "structure_in_r²SCAN": {"point_group_within_0.04_Å": "3m", "in_words": "One Cr lies between the sites, with 3 N at 2.04 Å, 3 N at 2.25 to 2.26 Å, 3 Ga at 2.34 Å and 3 Ga at 2.67 Å. The host's other largest moves are Ga by 0.32 Å, Ga by 0.32 Å and Ga by 0.32 Å. The largest moments, in μB, are 2.54 on Cr.", "nearest_atoms_Å": ["Cr 0.00 0.00 0.00", "N -1.52 -0.88 1.03", "N 1.52 -0.88 1.03", "N 0.00 1.76 1.03", "N 0.00 -1.76 -1.41", "N 1.53 0.89 -1.41", "N -1.53 0.89 -1.41", "Ga -1.83 -1.05 -1.01", "Ga 1.83 -1.05 -1.01", "Ga 0.00 2.11 -1.01", "Ga 0.00 -1.94 1.82", "Ga -1.69 0.97 1.82", "Ga 1.69 0.98 1.83"]}, "Bader_charges_and_volumes_in_r²SCAN": "Cr +1.47 e and 7.7 Å³; the perfect host's Ga +1.67 e and 9.2 Å³; the perfect host's N -1.67 e and 13.6 Å³", "elastic_dipole_eV": {"r²SCAN": [20.8, 20.8, 5.7, 0.0, 0.0, 0.0], "HSE06": [19.6, 19.6, 4.7, 0.0, 0.0, 0.0], "PBEsol": [19.9, 19.9, 4.7, 0.0, 0.0, 0.0]}, "relaxation_volume_Å3": {"r²SCAN": 12.9, "HSE06": 11.8, "PBEsol": 12.6}, "relaxation_volume_with_the_Fermi_level_at_the_conduction_band_Å3": {"r²SCAN": 30.0, "HSE06": 30.3, "PBEsol": 29.4}}, "saddle": {"charge": 3, "net_spin_μB": 3, "structure_in_r²SCAN": {"point_group_within_0.04_Å": "1", "in_words": "One Cr lies between the sites, with 3 N at 1.81 to 1.92 Å, 1 N at 2.28 Å and 3 Ga at 2.39 to 2.52 Å. One Ga lies between the sites, with 3 N at 1.82 to 2.07 Å, 1 Cr at 2.39 Å and 3 Ga at 2.54 to 2.63 Å. A site of Ga, which in the perfect crystal has 4 neighbours at a mean 1.95 Å, is empty, with 2 N at 1.88 to 1.95 Å and 2 N at 2.19 to 2.20 Å from its middle. The host's other largest moves are Ga by 0.40 Å. The largest moments, in μB, are 2.58 on Cr.", "nearest_atoms_Å": ["Ga 0.78 0.29 0.86", "Cr -0.58 -0.14 -1.05", "N -1.99 -1.17 -0.60", "N -0.15 -0.13 2.37", "N -0.15 1.63 -0.41", "N -0.24 -0.17 -2.94", "N 1.43 -1.02 -0.43", "Ga -2.09 -1.23 -2.63", "Ga -0.20 1.84 -2.56", "Ga 3.18 -0.15 0.13", "Ga 1.49 2.73 0.17", "Ga 1.43 -1.17 2.96"]}, "Bader_charges_and_volumes_in_r²SCAN": "Cr +1.40 e and 9.4 Å³; Ga +1.52 e and 9.0 Å³", "elastic_dipole_eV": {"r²SCAN": [28.2, 23.9, 17.3, -0.1, 1.9, 2.0], "HSE06": [26.6, 23.3, 16.5, -0.4, 1.5, 2.5], "PBEsol": [26.2, 21.3, 15.9, 0.2, 1.2, 1.9]}, "relaxation_volume_Å3": {"r²SCAN": 18.9, "HSE06": 17.8, "PBEsol": 18.0}, "relaxation_volume_with_the_Fermi_level_at_the_conduction_band_Å3": {"r²SCAN": 36.0, "HSE06": 36.4, "PBEsol": 34.8}}, "hop": {"largest_moves_between_its_ends": "Cr by (1.4, -1.0, 0.9) Å and Ga by (1.2, 0.8, 0.8) Å", "barrier_eV": {"r²SCAN": 2.23, "HSE06": 2.21, "PBEsol": 1.93}, "migration_dipole_eV": {"r²SCAN": [7.4, 3.1, 11.7, -0.1, 1.9, 2.0], "HSE06": [7.1, 3.7, 11.8, -0.4, 1.5, 2.5], "PBEsol": [6.4, 1.5, 11.2, 0.2, 1.2, 1.9]}, "migration_volume_Å3": {"r²SCAN": 6.0, "HSE06": 6.1, "PBEsol": 5.4}, "slopes_of_the_barrier": {"meV_per_%_of_biaxial_strain": {"(0 0 1)": {"r²SCAN": -50, "HSE06": -51, "PBEsol": -24}}, "meV_per_%_of_strain_under_uniaxial_stress": {"[1 0 0]": {"r²SCAN": -45, "HSE06": -39, "PBEsol": -41}, "[1 1 0]": {"r²SCAN": -26, "HSE06": -35, "PBEsol": -14}, "[0 1 0]": {"r²SCAN": 20, "HSE06": 22, "PBEsol": 30}}}, "classical_rates_with_an_assumed_prefactor_of_1e13_per_s": {"at_400_°C": {"log10_of_hops_per_s": {"r²SCAN": -3.7, "HSE06": -3.5, "PBEsol": -1.5}, "factor_at_1_GPa_of_pressure": {"r²SCAN": 0.52, "HSE06": 0.52, "PBEsol": 0.56}, "range_of_the_methods_in_decades": 2.2}, "at_1000_°C": {"log10_of_hops_per_s": {"r²SCAN": 4.2, "HSE06": 4.3, "PBEsol": 5.4}, "factor_at_1_GPa_of_pressure": {"r²SCAN": 0.71, "HSE06": 0.71, "PBEsol": 0.74}, "range_of_the_methods_in_decades": 1.2}}}, "agreement_of_the_methods": "Each of the defect's volumes and slopes has 3 methods. Of the 9 that aren't close to zero, they agree on every sign, and their range is a median 12% of the largest size.", "series_in_r²SCAN": {"hydrostatic_pressure": {"volume_change_%": [-1.5, 0.0, 1.5], "pressure_GPa": [3.05, 0.0, -2.84], "lowest_form": {"mean_distance_from_Cr_to_its_6_nearest_N_Å": [2.138, 2.149, 2.16]}, "saddle": {"mean_distance_from_Cr_to_its_3_nearest_N_Å": [1.875, 1.884, 1.893]}, "barrier_eV": [2.339, 2.226, 2.117]}, "biaxial_strain_on_(0 0 1)": {"strain_%": [-2.0, -1.0, 0.0, 1.0, 2.0], "stress_GPa": [-9.67, -4.67, 0.0, 4.32, 8.31], "volume_change_per_unit_strain": 1.53, "lowest_form": {"mean_distance_from_Cr_to_its_6_nearest_N_Å": [2.132, 2.14, 2.149, 2.157, 2.165]}, "saddle": {"mean_distance_from_Cr_to_its_3_nearest_N_Å": [1.862, 1.881, 1.884, 1.893, 1.9]}, "barrier_eV": [2.299, 2.268, 2.226, 2.17, 2.107]}, "uniaxial_stress_along_[1 0 0]_unless_another_is_named": {"strain_%": [-1.0, 0.0, 1.0], "stress_GPa": [-3.1, 0.0, 2.98], "volume_change_per_unit_strain": 0.52, "lowest_form": {"mean_distance_from_Cr_to_its_6_nearest_N_Å": [2.146, 2.149, 2.152]}, "saddle": {"direction": ["[0 1 0]", null, "[1 0 0]"], "mean_distance_from_Cr_to_its_3_nearest_N_Å": [1.881, 1.884, 1.881]}, "barrier_eV": [2.203, 2.226, 2.174]}}, "run_times": ["r²SCAN relaxation and search for lower states of the perfect supercell, in the DFT code (156 atoms): 181 s on 8 vCPUs (AMD EPYC).", "r²SCAN relaxation and search for lower states, in the DFT code (157 atoms): 509 s on 8 vCPUs (Intel Xeon).", "r²SCAN relaxations and searches for lower states under strain of the perfect supercell, in the DFT code, 4 runs (156 atoms): 207 to 513 s each on 8 vCPUs (AMD EPYC).", "r²SCAN relaxations and searches for lower states under strain, in the DFT code (157 atoms): 3,740 s on 8 vCPUs (Intel Xeon).", "r²SCAN saddle search and search for lower states, in the DFT code (157 atoms): 6,136 s on 8 vCPUs (Intel Xeon).", "r²SCAN saddle searches and searches for lower states under strain, in the DFT code (157 atoms): 7,666 s on 8 vCPUs (AMD EPYC).", "HSE06 relaxation and search for lower states of the perfect supercell, in the DFT code (156 atoms): 30 s on one H200.", "HSE06 relaxation and search for lower states, in the DFT code (157 atoms): 1,519 s on 16 vCPUs (Intel Xeon).", "HSE06 saddle search and search for lower states, in the DFT code (157 atoms): 1,853 s on 16 vCPUs (AMD EPYC).", "PBEsol relaxation and search for lower states of the perfect supercell, in the DFT code (156 atoms): 77 s on 8 vCPUs (AMD EPYC).", "PBEsol relaxation and search for lower states, in the DFT code (157 atoms): 142 s on 8 vCPUs (AMD EPYC).", "PBEsol saddle search and search for lower states, in the DFT code (157 atoms): 1,872 s on 8 vCPUs (AMD EPYC)."]}